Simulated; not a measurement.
{"material": "an amorphous solid of 0.2% H, 33.2% N, 66.6% Si by atoms, at 2.9 g/cm³", "nominal_atomic_percent": {"H": 0.2, "N": 33.2, "Si": 66.6}, "how_its_cells_were_made": "Learned potentials (NEPs) cooled 6 melts of about 102 atoms (starting temperature 3100 to 3400 K) at 5.5 to 24 K/ps, at the stated density. Of several coolings of each, the amorphous one of lowest energy was annealed by the learned potential PET-MAD. The amorphous ones were 6 from NEP89. VASP, in r²SCAN+rVV10 without spin, then relaxed each glass's atoms at 0 K. Springs hindered gas molecules from forming while it was hot. The density is an input. So fast a quench leaves far more dangling bonds than a real film has, and the composition may really crystallise or unmix.", "cell": "Number 1 of 6. One cell's values scatter about the glass's.", "atoms_in_the_cell": {"N": 34, "Si": 68}, "structure": {"method": "A learned potential's quench, last relaxed in r²SCAN+rVV10 by our DFT code.", "cubic_cell_side_angstrom": 11.096, "positions_angstrom": {"N": [[6.68, 9.87, 8.66], [6.8, 1.38, 7.62], [0.02, 0.81, 2.62], [1.48, 9.5, 1.71], [9.57, 10.06, 4.05], [6.38, 4.32, 7.65], [4.29, 10.98, 8.0], [4.11, 5.42, 8.8], [11.02, 4.8, 7.2], [4.63, 7.23, 10.83], [4.09, 8.27, 8.36], [8.29, 10.35, 6.43], [6.43, 7.0, 8.64], [9.21, 0.34, 8.75], [7.64, 3.23, 5.57], [0.21, 10.45, 10.48], [4.29, 2.61, 8.18], [2.16, 1.07, 9.07], [1.73, 9.65, 7.71], [10.09, 4.82, 9.88], [8.68, 5.85, 7.7], [0.57, 3.99, 1.01], [10.88, 2.1, 10.06], [3.14, 3.08, 10.84], [1.95, 0.89, 0.65], [5.65, 9.11, 6.28], [4.78, 1.32, 5.75], [1.91, 3.88, 8.68], [1.73, 6.75, 8.32], [2.23, 8.49, 10.35], [2.36, 5.73, 10.93], [3.92, 4.54, 6.17], [8.95, 3.07, 8.07], [0.18, 2.0, 7.3]], "Si": [[6.7, 4.28, 4.53], [7.74, 11.04, 7.91], [5.64, 0.44, 4.52], [2.52, 3.74, 5.46], [0.79, 9.33, 6.23], [0.55, 6.42, 7.09], [8.44, 8.68, 3.91], [9.66, 10.31, 10.0], [2.58, 0.09, 7.72], [5.75, 7.57, 3.44], [5.53, 1.11, 0.51], [7.03, 5.92, 7.47], [6.98, 9.84, 5.37], [7.43, 2.97, 7.26], [9.43, 8.18, 9.25], [4.87, 9.76, 3.03], [5.1, 3.78, 2.96], [10.05, 1.84, 8.55], [10.83, 7.22, 1.12], [2.42, 5.43, 9.2], [4.67, 4.23, 7.7], [6.1, 1.66, 2.68], [4.14, 5.95, 2.98], [6.86, 2.62, 10.39], [3.02, 7.29, 0.3], [6.18, 4.23, 0.76], [6.18, 10.14, 1.15], [3.06, 0.37, 3.54], [2.39, 8.34, 8.65], [9.67, 4.62, 8.23], [0.31, 5.23, 2.25], [3.0, 1.35, 5.6], [2.29, 4.22, 0.72], [7.2, 8.38, 9.41], [9.16, 2.97, 4.76], [2.83, 3.09, 2.82], [8.81, 8.1, 1.72], [8.46, 3.08, 0.95], [9.74, 7.07, 4.88], [2.02, 5.48, 3.81], [10.46, 3.52, 10.98], [9.5, 6.28, 10.62], [7.91, 4.83, 2.53], [0.97, 1.76, 3.78], [0.99, 7.24, 5.02], [9.87, 10.52, 5.69], [1.43, 0.06, 2.02], [4.42, 8.26, 5.37], [3.38, 1.8, 0.91], [5.1, 1.29, 7.44], [8.34, 1.93, 2.88], [2.93, 2.6, 9.22], [9.57, 7.3, 7.18], [6.06, 8.02, 0.31], [1.01, 0.87, 10.34], [2.8, 8.55, 2.35], [10.69, 1.59, 5.71], [9.58, 0.07, 2.73], [9.79, 5.0, 3.86], [5.16, 9.53, 7.87], [4.83, 6.91, 9.15], [7.52, 6.34, 0.83], [8.49, 10.23, 0.91], [6.72, 6.43, 5.26], [2.49, 9.36, 4.6], [4.43, 5.98, 5.34], [0.9, 9.04, 0.16], [1.04, 3.54, 7.23]]}}, "density": {"method": "It's an input.", "g_per_cm3": 2.9}, "pressure": {"method": "The static pressure at that density, in r²SCAN+rVV10 by our DFT code.", "known_error": "It was within 1.5 GPa of VASP's in 19 films. It depends on the quench, and isn't a prediction of a deposited film's stress.", "gpa": 7.5}, "thermal_conductivity": {"method": "Calculated by the harmonic theory of Allen and Feldman, in r²SCAN+rVV10 without spin, by our plane-wave PAW DFT code. That relaxed the cell's atoms again at its volume, to 0.003 eV/Å, and found its force constants by perturbation theory, at 500 eV and the k-point (¼, ¼, ¼). They were interpolated to 4×4×4 wavevectors. The long-ranged forces of the Born charges are left out in this cell, where the filled and empty levels at that k-point, which may be a defect's, lie within 0.5 eV, and the levels there are smeared by 0.05 eV. A mode's diffusivity sums its couplings to the others by the heat flux, and we gave that sum's delta function a Gaussian's standard deviation of 1.4 meV, which is four spacings of the lower half of the modes. The modes have Bose–Einstein statistics, and the structure is frozen at every temperature. Anharmonicity, the long free paths of sound waves, any electrons' heat and a film's interfaces are left out.", "known_error": "It failed its check, and can read far too low. For 17 films of silicon nitride, silicon and carbon at room temperature, it gave a median 0.7 of the measured value, and 0.4 to 1.0 for eight in ten. It told them apart no better than one constant does. Hydrogenated silicon came out at a third of the measured value, and a bulk diamond-like carbon at under a tenth. Three carbon films read 0.8 to 1.5 at room temperature, and 0.4 to 0.9 at 100 K.", "cautions": ["Some of these results are doubtful; see the notes after them."], "at_300_k_w_per_m_k": 0.933, "along_x_y_and_z_at_300_k_w_per_m_k": [0.931, 1.07, 0.799], "by_temperature_w_per_m_k": {"100 K": 0.43, "150 K": 0.636, "200 K": 0.776, "250 K": 0.869, "300 K": 0.933, "400 K": 1.01, "500 K": 1.05, "600 K": 1.08}, "notes_on_the_results": {"cautions": ["In this cell, halving or doubling the Gaussian changes the value at 100 K by 10%."]}}, "run_times": ["r²SCAN+rVV10 relaxation, perturbation theory and Allen–Feldman sums in our DFT code (102 atoms): 610 s on 16 vCPUs (AMD EPYC)."]}